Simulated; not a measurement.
{"formula": "Ag14AuZn", "space_group": "Amm2", "property": "Mössbauer parameters", "of": {"nucleus": "197Au"}, "method": {"name": "r²SCAN", "program": "dft", "known_error": "In our tests on ten salts, and no alloy, its splittings missed the measured ones by 0.4 mm/s on average, and by as much where they were small."}, "notes": ["The parameters are for atoms at rest. They are calculated with harder PAW data than usual. Velocities are for the γ ray of 77.3 keV.", "Spin–orbit coupling is left out, which can move the gradients at and beside Au. In our tests it moved some heavy elements' by next to nothing, and Bi's in Bi₂Se₃ by over half."], "caution": "Some of these results are doubtful; see the notes after them.", "values": {"sites": {"Au": {"isomer_shift_mm_per_s": null, "quadrupole_splitting_mm_per_s": null}}}, "structure": {"cell": {"a": 9.475, "b": 5.751, "c": 10.048}, "sites": [["Ag", "2a", 0, 0, 0], ["Ag", "2a", 0, 0, 0.4992], ["Ag", "4c", 0.2479, 0, 0.6652], ["Ag", "4c", 0.2517, 0, 0.1665], ["Ag", "4d", 0, 0.2491, 0.2506], ["Ag", "4e", 0.5, 0.2499, 0.5819], ["Ag", "8f", 0.2529, 0.248, 0.4151], ["Au", "2b", 0.5, 0, 0.831], ["Zn", "2b", 0.5, 0, 0.3307]], "relaxed_in": "r²SCAN", "starting_structure": "a calculated one from the Alexandria database"}, "ground_state": {"method": "r²SCAN", "program": "dft", "energy_above_hull_meV_per_atom": 14, "magnetic_order": "none"}, "notes_on_the_results": {"notes": ["At Au the isomer shift comes out as +1.43 mm/s.", "At Au the quadrupole splitting comes out as 0.57 mm/s in size. That isn't given as a value, since a coarser mesh of k-points changes it by 0.15 mm/s.", "The isomer shift is against a source in Pt, from the density at the nucleus by a straight line that is fitted to the measured shifts of 12 sites. It misses those by nearly a fifth of their range, so the shift isn't given as a value."]}, "run_times": {"this_property": ["r²SCAN single point with electric field gradients, 2 runs (16 atoms, 800 eV cutoff): 1.8 min (400 k-points) and 4.4 min (847 k-points) on 16 vCPUs (Intel Xeon)."]}}